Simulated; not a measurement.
{"material": "amorphous Hf₈₉Ba₁₁ oxide", "nominal_atomic_percent": {"Ba": 3.81, "Hf": 30.8, "O": 65.4}, "how_its_cells_were_made": "The learned potential PET-MAD-S 1.6 cooled 6 melts of about 101 atoms (starting temperature 4100 to 4500 K) at 90 to 99 K/ps, with its pressure corrected to DFT's, to 45% of their starting temperature, and then to 300 K in a few ps. VASP, in r²SCAN+rVV10 without spin, then relaxed each glass's atoms and volume at 0 K. Springs kept the hot anions from pairing. So fast a quench leaves more disorder than a real glass has, and the composition may really crystallise or unmix.", "cell": "Number 3 of 6. One cell's values scatter about the glass's.", "atoms_in_the_cell": {"Ba": 4, "Hf": 31, "O": 66}, "structure": {"method": "A learned potential's quench, last relaxed in r²SCAN+rVV10 by our DFT code.", "cubic_cell_side_angstrom": 11.199, "positions_angstrom": {"Ba": [[0.99, 5.33, 4.09], [8.07, 10.21, 11.15], [8.75, 5.13, 7.76], [4.85, 7.36, 4.21]], "Hf": [[3.04, 8.35, 7.91], [10.55, 5.4, 0.16], [9.35, 2.1, 5.45], [4.64, 8.08, 10.82], [6.63, 2.15, 1.85], [4.72, 4.77, 2.0], [7.14, 5.6, 11.07], [5.81, 6.57, 7.5], [0.92, 8.25, 10.89], [6.84, 1.23, 7.43], [6.06, 9.64, 8.21], [1.48, 1.87, 4.66], [9.72, 7.5, 2.4], [7.74, 4.99, 4.19], [1.66, 3.11, 1.0], [10.29, 10.42, 3.35], [9.93, 2.4, 2.19], [9.16, 2.46, 10.1], [0.74, 3.48, 7.5], [3.78, 11.15, 11.15], [10.51, 0.14, 7.98], [2.95, 5.36, 10.12], [4.04, 10.46, 5.46], [5.44, 2.62, 9.92], [3.77, 3.84, 7.15], [1.13, 9.21, 5.29], [7.29, 10.97, 4.41], [8.88, 9.0, 6.7], [0.44, 0.22, 11.11], [0.41, 6.7, 7.8], [2.94, 0.63, 7.94]], "O": [[8.19, 3.31, 2.92], [10.94, 4.2, 1.85], [10.82, 10.02, 6.44], [10.46, 3.27, 8.78], [1.16, 0.24, 8.96], [11.16, 5.07, 6.65], [8.95, 1.35, 7.35], [2.25, 1.26, 0.46], [3.95, 9.64, 9.32], [3.38, 5.65, 3.05], [4.79, 8.45, 6.81], [7.25, 8.0, 7.46], [4.87, 11.14, 7.22], [1.96, 5.15, 8.31], [2.45, 10.05, 6.89], [4.74, 9.64, 0.81], [5.32, 6.36, 0.48], [6.28, 3.83, 0.31], [1.71, 7.54, 6.43], [11.16, 8.5, 3.77], [1.18, 4.66, 10.86], [10.79, 0.43, 1.82], [5.3, 2.59, 7.45], [6.71, 5.74, 9.15], [9.19, 0.83, 3.83], [10.87, 6.58, 9.74], [3.09, 1.03, 5.67], [8.67, 3.87, 5.63], [9.97, 7.36, 6.98], [8.76, 9.61, 4.71], [6.64, 0.11, 9.13], [11.04, 2.33, 0.25], [6.36, 5.65, 2.89], [5.58, 10.0, 4.37], [3.45, 4.03, 0.48], [7.23, 1.53, 5.4], [4.03, 1.14, 9.52], [7.22, 10.46, 6.65], [0.84, 11.09, 4.31], [9.21, 6.21, 3.8], [6.35, 8.51, 9.91], [7.34, 2.6, 9.14], [5.34, 1.37, 0.4], [2.72, 7.16, 11.09], [0.12, 7.02, 1.25], [4.13, 6.92, 8.96], [4.32, 5.6, 6.53], [1.33, 8.27, 8.92], [0.11, 1.76, 6.46], [6.88, 0.37, 2.57], [9.08, 9.3, 2.16], [2.42, 2.53, 8.09], [2.92, 9.18, 4.44], [8.9, 4.47, 10.64], [1.96, 2.73, 2.92], [9.22, 9.88, 8.42], [9.94, 0.63, 9.91], [10.71, 9.59, 11.08], [10.82, 2.71, 4.11], [8.45, 1.9, 0.75], [8.7, 6.58, 0.86], [4.33, 4.16, 9.18], [2.02, 9.96, 0.09], [6.84, 5.86, 5.84], [2.13, 3.56, 5.76], [5.24, 3.09, 2.87]]}}, "density": {"method": "The volume that VASP's r²SCAN+rVV10 gave after the learned potential's quench.", "known_error": "It was 4% from the measured density (root mean square) in 45 oxide glasses and dense films.", "g_per_cm3": 8.44}, "thermal_conductivity": {"method": "Calculated by the harmonic theory of Allen and Feldman, in r²SCAN+rVV10 without spin, by our plane-wave PAW DFT code. That relaxed the cell's atoms again at its volume, to 0.003 eV/Å, and found its force constants by perturbation theory, at 500 eV and Γ. They were interpolated to 4×4×4 wavevectors, with the long-ranged forces of the Born charges. A mode's diffusivity sums its couplings to the others by the heat flux, and we gave that sum's delta function a Gaussian's standard deviation of 1.1 meV, which is four spacings of the lower half of the modes. The modes have Bose–Einstein statistics, and the structure is frozen at every temperature. Anharmonicity, the long free paths of sound waves, any electrons' heat and a film's interfaces are left out.", "known_error": "It usually reads low, and it failed its check on films. For about 55 bulk oxide glasses at room temperature, it gave a median 0.8 of the measured value, and 0.65 to 1.1 for eight in ten. About a quarter of those were measured as diffusivities, which we multiplied by our own heat capacities. For 19 oxide and nitride films the median was 0.8 too, but that range was 0.5 to 1.6, and it predicted the changes between one laboratory's films no better than assuming none. In–Zn and In–Ga–Zn oxides read 0.45 to 0.75, and no oxide of Hf or Zr could be checked. Other temperatures are nearly unchecked, and the cold values can be much lower still, as Si₃N₄'s was at 100 K.", "at_300_k_w_per_m_k": 0.691, "along_x_y_and_z_at_300_k_w_per_m_k": [0.725, 0.696, 0.652], "by_temperature_w_per_m_k": {"100 K": 0.358, "150 K": 0.48, "200 K": 0.573, "250 K": 0.642, "300 K": 0.691, "400 K": 0.753, "500 K": 0.788, "600 K": 0.809}}, "dielectric_response": {"method": "Perturbation theory in r²SCAN+rVV10 by our DFT code, on a shifted 2×2×2 mesh, with the ions' part from the harmonic modes at Γ. One soft mode can dominate that part in a cell.", "known_error": "These weren't themselves checked against measurements. In 356 oxide cells both constants were a median 2% above those of a method in VASP, whose static constant erred by about 25% against measured oxides. That one was 1.6 to 1.8 times too high for five of nine films with much La or Zr, and only 0.4 to 0.6 of the four highest measured constants, those of Nb₂O₅, SrTa₂O₆, LaLuO₃ and a bismuth borate.", "electronic_dielectric_constant": 4.0, "static_dielectric_constant": 16.6, "mean_born_charges_e": {"Ba": 2.84, "Hf": 4.82, "O": -2.44}}, "run_times": ["r²SCAN+rVV10 relaxation, perturbation theory with a field and Allen–Feldman sums in our DFT code (101 atoms): 1,037 s on 16 vCPUs (AMD EPYC)."]}